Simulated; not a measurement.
{"material": "Co(0001) on MgTiO₃(10−14) (ilmenite structure)", "family": "metal films on oxides and halides", "design": {"metal": "Co(0001)", "substrate": "MgTiO3(10-14)"}, "interface": "Co(0001) on MgTiO₃(10−14) (ilmenite structure)", "metal_structure": "hcp", "model": "A clean film on a clean face, at 0 K. It is strained to a common cell with at least six of its atoms to a layer, and never to a smaller one or a multiple of that, even where the two lattices match, so it usually meets the face at many different sites. The work of adhesion is the work to part them, or twice the metal's surface energy if that is less. The contact angle follows from it by the Young–Dupré equation.", "method": "r²SCAN+rVV10 with PAW at 450 eV, in the DFT code. The learned potential PET-MAD searched for the face's reconstruction and the film's placing, and DFT relaxed the lowest that it found, with the ceramic's lower half held and the film's outer layers rigid. There is no dipole correction. Each material's crystal and surface energy, and an insulator's band edges, were calculated once beforehand, and aren't among this design's timed runs.", "check_against_measurements": {"summary": "The work of adhesion was compared with published wetting, mostly read at second hand (Harding 1970, Ogino 1973, Li 1992, Gladkikh 2015, and others). Nearly all is of liquid drops, whose works were divided by 0.78, the median ratio of the liquids' measured tensions to the calculated surface energies. On 46 pairs, changes were 0.73 J/m² off, against 0.84 for predicting none, but changes of substrate alone were no better than predicting none, and Fe, Co and Ni on silica came out about 1 J/m² too low. So the least change is supported only for a change of metal. A single contact angle, fitted to all pairs, does better, at 0.60. Pairs that reacted in the laboratory were left out, though some are allowed here, such as Ti on MgO. The angle was not scored, and the height and the barrier are unchecked. Three pairs that were found later, on Y₂O₃ and BaTiO₃, were missed by 0.4 to 0.6 J/m², and leave those figures nearly as they are. Only 16 of the listed crystals were compared, so the rest are unchecked, as are films of Sb, Bi and compounds.", "properties": {"work of adhesion": {"bar": "missed, with an error in a change of 0.73 J/m² where at most 0.45 was allowed, and 73% of signs right where 80% were needed", "least_change_taken_as_resolved": "0.8 J/m²"}}, "failed": {"a work of adhesion's change between two substrates": "an error in a change of 0.68 J/m², against a bar of 0.45 and 0.60 for predicting no change"}}, "warnings": ["The pair was screened for reactions by a potential with no spin, which can miss this metal's.", "There is no Hubbard U, and no spin unless the metal is a magnet, so electrons that pass to the oxide's cations are poorly described."], "work_of_adhesion_J_per_m2": 1.2, "work_to_part_J_per_m2": 1.2, "work_to_part_before_sides_relax_J_per_m2": 1.71, "work_to_part_by_PET_MAD_J_per_m2": 1.28, "given_back_as_sides_relax_J_per_m2": {"film": 0.16, "ceramic": 0.35}, "contact_angle_degrees": 122, "metal_surface_energy_J_per_m2": 2.55, "ceramic_surface_energy_mean_of_both_faces_J_per_m2": 1.35, "first_layer_above_highest_ceramic_atom_angstrom": 1.44, "first_layer_to_nearest_ceramic_atom": {"Co–O": {"least_angstrom": 1.95, "mean_angstrom": 2.42, "film_atoms": 14, "film_atoms_near_the_least": 9, "near_means_within_angstrom": 0.35}, "Co–Mg": {"least_angstrom": 2.71, "mean_angstrom": 3.33, "film_atoms": 14, "film_atoms_near_the_least": 4, "near_means_within_angstrom": 0.35}, "Co–Ti": {"least_angstrom": 2.63, "mean_angstrom": 3.36, "film_atoms": 14, "film_atoms_near_the_least": 2, "near_means_within_angstrom": 0.35}}, "in_the_top_angstrom_of_a_cell_of_the_bare_face": "3 O and 1 Ti", "area_angstrom2": 74.9, "film_principal_strains": [0.0542, -0.0349], "angle_as_laid_between_film_shortest_in_plane_bond_and_face_shortest_repeat_degrees": 0.0, "k_mesh": [5, 2, 1], "electron_barrier_with_HSE06_edges_eV": 1.15, "ceramic_HSE06_gap_on_its_mesh_eV": 5.34, "barrier_range_over_the_middle_atoms_eV": 0.21, "barrier_definition": "The bulk's HSE06 conduction edge, lined up on the electrostatic potential at the slab's middle atoms, less the slab's r²SCAN+rVV10 Fermi level. The range is the span of those atoms' line-ups. That span is between single sites of a thin, relaxed slab, and isn't the mean's error. In 173 test designs the innermost atoms alone moved the mean by at most about 0.25 eV.", "bulk_HSE06_and_r2SCAN_edges_seconds_on_16_CPUs": 20, "crystals": ["MgTiO₃ is indexed in R-3, with a = 5.043 Å, c = 13.833 Å, as DFT relaxed it. It started from the Crystallography Open Database's entry 9003758, which PET-MAD relaxed first."], "structure_relaxed_by_PET_MAD": {"cell_angstrom": [[2.833, 4.172, 0.0], [-12.291, 8.345, 0.0], [0.0, 0.0, 28.77]], "elements": ["O", "O", "O", "O", "O", "O", "Mg", "Mg", "Ti", "Ti", "Ti", "Ti", "Mg", "Mg", "O", "O", "O", "O", "O", "O", "O", "O", "O", "O", "O", "O", "Mg", "Mg", "Ti", "Ti", "Ti", "Ti", "Mg", "Mg", "O", "O", "O", "O", "O", "O", "O", "O", "O", "O", "O", "O", "Mg", "Mg", "Ti", "Ti", "Ti", "Ti", "Mg", "Mg", "O", "O", "O", "O", "O", "O", "O", "O", "O", "O", "O", "O", "Mg", "Mg", "Ti", "Ti", "Ti", "Ti", "Mg", "Mg", "O", "O", "O", "O", "O", "O", "Co", "Co", "Co", "Co", "Co", "Co", "Co", "Co", "Co", "Co", "Co", "Co", "Co", "Co", "Co", "Co", "Co", "Co", "Co", "Co", "Co", "Co", "Co", "Co", "Co", "Co", "Co", "Co", "Co", "Co", "Co", "Co", "Co", "Co", "Co", "Co", "Co", "Co", "Co", "Co", "Co", "Co", "Co", "Co", "Co", "Co", "Co", "Co", "Co", "Co", "Co", "Co", "Co", "Co", "Co", "Co"], "positions_angstrom": [[-0.934, 2.451, 5.5], [-7.08, 6.624, 5.5], [-3.63, 3.218, 6.184], [-9.776, 7.39, 6.184], [1.459, 4.124, 6.15], [-4.686, 8.296, 6.15], [-5.586, 3.898, 6.618], [-11.731, 8.07, 6.618], [-2.428, 1.843, 6.478], [-8.574, 6.015, 6.478], [0.164, 3.041, 6.797], [-5.982, 7.214, 6.797], [-2.908, 4.89, 7.056], [-9.054, 9.063, 7.056], [-0.916, 4.713, 7.119], [-7.061, 8.885, 7.119], [-4.874, 5.633, 7.176], [-11.02, 9.806, 7.176], [-1.518, 2.239, 8.0], [-7.664, 6.412, 8.0], [-2.752, 6.767, 8.139], [-8.897, 10.94, 8.139], [0.715, 3.43, 8.873], [-5.43, 7.602, 8.873], [-3.309, 4.28, 8.94], [-9.455, 8.452, 8.94], [-1.298, 3.95, 9.203], [-7.443, 8.123, 9.203], [-4.438, 6.082, 9.178], [-10.583, 10.254, 9.178], [-1.737, 7.272, 9.631], [-7.882, 11.445, 9.631], [-1.51, 1.04, 9.638], [-7.656, 5.212, 9.638], [-5.668, 4.873, 9.895], [-11.813, 9.045, 9.895], [-0.72, 5.748, 9.95], [-6.866, 9.921, 9.95], [-3.394, 6.539, 10.678], [-9.54, 10.712, 10.678], [-1.357, 2.782, 10.856], [-7.502, 6.955, 10.856], [-4.025, 3.571, 11.596], [-10.172, 7.729, 11.622], [0.931, 4.461, 11.616], [-5.23, 8.617, 11.642], [-3.227, 8.275, 11.91], [-9.374, 12.45, 11.899], [-3.006, 2.058, 11.893], [-9.164, 6.206, 11.927], [-0.328, 3.287, 12.303], [-6.473, 7.435, 12.339], [-3.4, 5.366, 12.325], [-9.554, 9.541, 12.33], [-1.408, 5.041, 12.627], [-7.572, 9.184, 12.655], [0.682, 1.737, 12.668], [-5.459, 5.901, 12.695], [-1.968, 2.559, 13.377], [-8.157, 6.676, 13.456], [-3.229, 7.101, 13.597], [-9.429, 11.304, 13.612], [0.179, 3.732, 14.262], [-5.958, 7.866, 14.321], [-3.774, 4.587, 14.298], [-9.992, 8.791, 14.357], [-1.804, 4.328, 14.587], [-8.012, 8.417, 14.617], [1.236, 2.214, 14.566], [-4.863, 6.348, 14.617], [-2.117, 7.548, 15.115], [-8.371, 11.784, 15.16], [0.873, 5.458, 14.909], [-5.31, 9.6, 15.072], [-0.059, 1.124, 15.382], [-6.111, 5.099, 15.357], [-1.001, 6.047, 15.366], [-7.489, 10.145, 15.432], [-3.653, 6.629, 16.053], [-10.172, 11.184, 16.152], [-7.932, 9.604, 17.294], [-6.591, 11.659, 17.448], [-8.985, 11.861, 17.517], [-11.47, 12.079, 17.406], [-7.579, 13.899, 17.466], [-10.021, 14.142, 17.281], [-12.576, 14.393, 17.227], [-14.946, 14.56, 17.6], [-11.058, 16.439, 17.438], [-13.438, 16.621, 17.603], [-15.595, 17.641, 17.292], [-17.947, 17.689, 17.617], [-14.249, 19.738, 17.387], [-16.579, 19.791, 17.449], [-6.821, 10.227, 19.381], [-5.374, 12.321, 19.312], [-7.759, 12.525, 19.332], [-10.159, 12.817, 19.35], [-9.18, 10.412, 19.376], [-8.74, 14.872, 19.34], [-11.121, 15.036, 19.237], [-13.474, 15.255, 19.353], [-12.513, 13.004, 19.258], [-12.033, 17.348, 19.39], [-14.275, 18.099, 19.26], [-16.658, 18.298, 19.366], [-15.704, 16.058, 19.301], [-15.293, 20.332, 19.376], [-8.093, 9.523, 21.266], [-6.676, 11.609, 21.266], [-9.039, 11.907, 21.266], [-11.402, 12.205, 21.266], [-7.623, 13.994, 21.266], [-9.986, 14.292, 21.266], [-12.349, 14.59, 21.266], [-14.712, 14.888, 21.266], [-10.932, 16.676, 21.266], [-13.295, 16.974, 21.266], [-15.658, 17.272, 21.266], [-18.021, 17.57, 21.266], [-14.242, 19.358, 21.266], [-16.604, 19.656, 21.266], [-6.833, 10.119, 23.27], [-5.417, 12.205, 23.27], [-7.78, 12.503, 23.27], [-10.142, 12.801, 23.27], [-9.196, 10.417, 23.27], [-8.726, 14.888, 23.27], [-11.089, 15.186, 23.27], [-13.452, 15.484, 23.27], [-12.505, 13.099, 23.27], [-12.035, 17.57, 23.27], [-14.398, 17.868, 23.27], [-16.761, 18.166, 23.27], [-15.815, 15.782, 23.27], [-15.344, 20.252, 23.27]]}, "structure_relaxed_by_DFT": {"cell_angstrom": [[2.833, 4.172, 0.0], [-12.291, 8.345, 0.0], [0.0, 0.0, 28.77]], "elements": ["O", "O", "O", "O", "O", "O", "Mg", "Mg", "Ti", "Ti", "Ti", "Ti", "Mg", "Mg", "O", "O", "O", "O", "O", "O", "O", "O", "O", "O", "O", "O", "Mg", "Mg", "Ti", "Ti", "Ti", "Ti", "Mg", "Mg", "O", "O", "O", "O", "O", "O", "O", "O", "O", "O", "O", "O", "Mg", "Mg", "Ti", "Ti", "Ti", "Ti", "Mg", "Mg", "O", "O", "O", "O", "O", "O", "O", "O", "O", "O", "O", "O", "Mg", "Mg", "Ti", "Ti", "Ti", "Ti", "Mg", "Mg", "O", "O", "O", "O", "O", "O", "Co", "Co", "Co", "Co", "Co", "Co", "Co", "Co", "Co", "Co", "Co", "Co", "Co", "Co", "Co", "Co", "Co", "Co", "Co", "Co", "Co", "Co", "Co", "Co", "Co", "Co", "Co", "Co", "Co", "Co", "Co", "Co", "Co", "Co", "Co", "Co", "Co", "Co", "Co", "Co", "Co", "Co", "Co", "Co", "Co", "Co", "Co", "Co", "Co", "Co", "Co", "Co", "Co", "Co", "Co", "Co"], "positions_angstrom": [[-0.934, 2.451, 5.5], [-7.08, 6.624, 5.5], [-3.63, 3.218, 6.184], [-9.776, 7.39, 6.184], [1.459, 4.124, 6.15], [-4.686, 8.296, 6.15], [-5.586, 3.898, 6.618], [-11.731, 8.07, 6.618], [-2.428, 1.843, 6.478], [-8.574, 6.015, 6.478], [0.164, 3.041, 6.797], [-5.982, 7.214, 6.797], [-2.908, 4.89, 7.056], [-9.054, 9.063, 7.056], [-0.916, 4.713, 7.119], [-7.061, 8.885, 7.119], [-4.874, 5.633, 7.176], [-11.02, 9.806, 7.176], [-1.518, 2.239, 8.0], [-7.664, 6.412, 8.0], [-2.752, 6.767, 8.139], [-8.897, 10.94, 8.139], [0.715, 3.43, 8.873], [-5.43, 7.602, 8.873], [-3.309, 4.28, 8.94], [-9.455, 8.452, 8.94], [-1.298, 3.95, 9.203], [-7.443, 8.123, 9.203], [-4.438, 6.082, 9.178], [-10.583, 10.254, 9.178], [-1.737, 7.272, 9.631], [-7.882, 11.445, 9.631], [-1.51, 1.04, 9.638], [-7.656, 5.212, 9.638], [-5.668, 4.873, 9.895], [-11.813, 9.045, 9.895], [-0.72, 5.748, 9.95], [-6.866, 9.921, 9.95], [-3.394, 6.539, 10.678], [-9.54, 10.712, 10.678], [-1.357, 2.782, 10.856], [-7.502, 6.955, 10.856], [-4.025, 3.565, 11.581], [-10.168, 7.733, 11.603], [0.927, 4.458, 11.604], [-5.232, 8.617, 11.623], [-3.239, 8.275, 11.893], [-9.38, 12.461, 11.896], [-3.0, 2.046, 11.907], [-9.153, 6.208, 11.931], [-0.318, 3.27, 12.318], [-6.467, 7.429, 12.344], [-3.4, 5.349, 12.317], [-9.552, 9.539, 12.333], [-1.411, 5.033, 12.615], [-7.565, 9.189, 12.642], [0.691, 1.736, 12.644], [-5.466, 5.888, 12.66], [-1.964, 2.543, 13.384], [-8.138, 6.681, 13.439], [-3.244, 7.075, 13.528], [-9.412, 11.296, 13.564], [0.187, 3.732, 14.274], [-5.95, 7.861, 14.332], [-3.773, 4.572, 14.298], [-9.956, 8.797, 14.342], [-1.801, 4.328, 14.581], [-7.981, 8.465, 14.595], [1.254, 2.216, 14.594], [-4.878, 6.309, 14.606], [-2.172, 7.514, 15.001], [-8.363, 11.772, 15.066], [0.868, 5.458, 14.951], [-5.302, 9.61, 15.076], [-0.018, 1.092, 15.332], [-6.107, 5.083, 15.331], [-1.056, 6.059, 15.325], [-7.405, 10.216, 15.376], [-3.707, 6.669, 16.01], [-10.09, 11.177, 16.108], [-7.929, 9.597, 17.387], [-6.603, 11.687, 17.59], [-9.004, 11.923, 17.61], [-11.412, 12.125, 17.542], [-7.556, 13.962, 17.613], [-10.008, 14.255, 17.4], [-12.463, 14.58, 17.352], [-14.781, 14.922, 17.613], [-10.945, 16.537, 17.646], [-13.272, 17.011, 17.661], [-15.618, 17.484, 17.416], [-17.949, 17.658, 17.75], [-14.269, 19.578, 17.574], [-16.59, 19.758, 17.556], [-6.801, 10.285, 19.537], [-5.356, 12.386, 19.481], [-7.735, 12.626, 19.551], [-10.093, 12.925, 19.474], [-9.137, 10.521, 19.492], [-8.693, 14.983, 19.483], [-11.034, 15.244, 19.528], [-13.36, 15.602, 19.494], [-12.433, 13.223, 19.435], [-11.943, 17.715, 19.554], [-14.319, 18.063, 19.489], [-16.661, 18.352, 19.536], [-15.729, 16.016, 19.476], [-15.279, 20.418, 19.586], [-8.109, 9.542, 21.538], [-6.693, 11.629, 21.538], [-9.056, 11.927, 21.538], [-11.419, 12.225, 21.538], [-7.639, 14.013, 21.538], [-10.002, 14.311, 21.538], [-12.365, 14.609, 21.538], [-14.728, 14.907, 21.538], [-10.949, 16.695, 21.538], [-13.312, 16.993, 21.538], [-15.674, 17.291, 21.538], [-18.037, 17.589, 21.538], [-14.258, 19.378, 21.538], [-16.621, 19.676, 21.538], [-6.85, 10.138, 23.542], [-5.433, 12.225, 23.542], [-7.796, 12.523, 23.542], [-10.159, 12.821, 23.542], [-9.212, 10.436, 23.542], [-8.742, 14.907, 23.542], [-11.105, 15.205, 23.542], [-13.468, 15.503, 23.542], [-12.522, 13.119, 23.542], [-12.052, 17.589, 23.542], [-14.415, 17.887, 23.542], [-16.778, 18.185, 23.542], [-15.831, 15.801, 23.542], [-15.361, 20.272, 23.542]]}, "run_times": ["search of a film's placings with PET-MAD (136 atoms): 155 s on 16 vCPUs (AMD EPYC).", "r²SCAN+rVV10 relaxation of a slab (136 atoms): 1,227 s on 60 vCPUs (AMD EPYC).", "r²SCAN+rVV10 relaxation of a slab, 4 runs (56 to 80 atoms): 55 to 1,220 s each on 16 vCPUs (AMD EPYC).", "r²SCAN+rVV10 levels of a slab (136 atoms): 242 s on 60 vCPUs (Intel Xeon)."]}